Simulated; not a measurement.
{"formula": "Ag2Zn3", "space_group": "Immm", "property": "Bader charges", "method": {"name": "r²SCAN, with Bader's analysis of the density", "program": "our DFT code", "known_error": "In our tests on over 100 crystals, our DFT code's and VASP's mean charges of an element differed by 0.01 e in the median, and by about 0.3 e at most, in perchlorates, where our DFT code's match a calculation with all the electrons."}, "notes": ["Sites are numbered by element in the order of the structure's list, and are given only where an element's atoms differ by 0.05 e or more.", "A Bader charge is not an oxidation state: in a salt it's usually smaller, and in an alloy it also counts how the atoms share the space.", "Our own script averages the atoms' charges, and gives any maximum of the density on a bond between two like atoms of a non-metal or metalloid to those atoms.", "Electrons between the atoms, as in an electride, count as an atom's unless the density has a maximum there."], "values": {"mean_charges_e": {"Ag": -0.2, "Zn": 0.13}, "charges_of_unlike_sites_e": {"Zn1": 0.08, "Zn2": 0.15}, "mean_basin_volumes_Å3": {"Ag": 17.5, "Zn": 14.1}}, "structure": {"cell": {"a": 2.965, "b": 3.651, "c": 14.251}, "sites": [["Ag", "4i", 0, 0, 0.1926], ["Zn", "2a", 0, 0, 0], ["Zn", "4i", 0, 0, 0.4037]], "relaxed_in": "r²SCAN", "starting_structure": "a calculated one from the Alexandria database"}, "ground_state": {"method": "r²SCAN", "program": "our DFT code", "energy_above_hull_meV_per_atom": 46, "magnetic_order": "none"}, "notes_on_the_results": {"notes": ["The remaining notes are on the crystal's structure and ground state.", "Another structure of this formula, one from Alexandria in space group C2/m, lies 14 meV per atom below the crystal."]}, "run_times": {"this_property": ["Our DFT code, r²SCAN single point with Bader charges (5 atoms, 1,296 k-points): 26 s on 4 vCPUs (Intel Xeon)."]}}